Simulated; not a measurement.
{"formula": "La2AgSi", "space_group": "P2_1/m", "property": "plasma frequency and Fermi velocity", "method": {"name": "r²SCAN", "program": "The DFT code and BoltzTraP2 26.3.1", "known_error": "In our tests on 28 metals, its plasma frequencies missed the measured ones by 13% in the median and were mostly too high, most of all in the magnets Fe and FeSn, at 1.7 and 2.6 times the measured."}, "notes": ["BoltzTraP2 interpolated the bands from 668 irreducible k-points. The sums over the Fermi surface are at 300 K, without spin–orbit coupling. The plasma frequency is Drude's, unscreened. All electrons are taken to have one mean free path λ, which isn't calculated. Correlations that make electrons heavier are left out.", "These are the figures of the magnetic order that is given, and can change much with that order.", "The remaining notes are on the crystal's structure and ground state.", "r²SCAN can give a metal moments that are too large, or that the real one lacks, and can choose the wrong order."], "caution": "The crystal's structure or ground state is in some doubt; see the notes after the results.", "structure": {"cell": {"a": 6.343, "b": 4.465, "c": 8.543, "beta": 113.06}, "sites": [["La", "2e", 0.2136, 0.25, 0.4357], ["La", "2e", 0.7194, 0.25, 0.9192], ["Ag", "2e", 0.6535, 0.25, 0.2748], ["Si", "2e", 0.1314, 0.25, 0.7916]], "relaxed_in": "r²SCAN", "starting_structure": "a calculated one from the Alexandria database"}, "values": {"plasma_frequency_eV": 1.9, "rms_fermi_velocity_1e5_m_per_s": 2.51, "resistivity_times_mean_free_path_1e-16_ohm_m2": 36.6, "lowest_plasma_frequency_eV": 1.69, "highest_plasma_frequency_eV": 2.2, "resistivity_times_mean_free_path_along_best_axis_1e-16_ohm_m2": 27.8, "resistivity_times_mean_free_path_along_worst_axis_1e-16_ohm_m2": 45.8, "spin_polarisation_of_current_percent": 36}, "ground_state": {"method": "r²SCAN", "program": "dft", "energy_above_hull_meV_per_atom": 53, "magnetic_order": "ferromagnetic", "kind_of_order_is_decided_in_this_method": false}, "notes_on_the_results": {"notes": ["The plasma frequency is 2.20 eV along b, 1.78 at 16° from c and 1.69 at 16° from the normal to the bc plane, with a root mean square of 1.90.", "The resistivity times λ is 27.8 × 10⁻¹⁶ Ω m² along b, 41.7 at 6° from [10−1] and 45.8 at 22° from the normal to the bc plane, with a harmonic mean of 36.6.", "The mean plasma frequency is 1.57 eV for the majority spin and 1.07 eV for the minority spin, which add in squares. In these sums the two spins have 0.42 and 0.19 states per eV and atom, with root-mean-square velocities of 2.51 and 2.51 × 10⁵ m/s. With one relaxation time, the current's spin polarisation is 36%, in favour of the majority spin.", "The remaining notes are on the crystal's structure and ground state.", "The magnetic order is undecided, since the lowest states are too close to rank with confidence."]}, "run_times": {"this_property": ["r²SCAN single point with band energies, 5 runs (8 atoms, 420 k-points, spin-polarised): from 37 s (bands at 320 k-points) to 1.7 min (bands at 668 k-points) on 16 vCPUs, summing to 5.4 min.", "BoltzTraP2, band interpolation and Boltzmann transport, 3 runs (8 atoms): from 3 s (13 bands, 98 irreducible k-points) to 7 s (13 bands, 668 irreducible k-points) on 4 vCPUs (Intel Xeon), summing to 14 s.", "Together these used 88 vCPU-minutes."]}}